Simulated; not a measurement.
{"formula": "Ta2Fe3Pt", "space_group": "P6_3/mmc", "property": "orbital make-up of the electronic states", "method": {"name": "r²SCAN, with Löwdin's projections of the states", "program": "our DFT code", "known_error": "In our tests on 61 crystals, our DFT code and VASP agreed within 0.05 eV on a centre and 1 point on a share nine times in ten, but another choice of orbitals often changes a share by 10 to 60% of itself, and typically moves a centre by 0.1 eV, or by 0.3 for an early metal's d and 0.7 for a metal's p."}, "notes": ["Our DFT code projects the states on free atoms' orbitals, made orthogonal by Löwdin's method, and our own script averages over energy, so counts and shares are approximate.", "A shell's centre is the mean energy of the middle 80% of its filled states, over all its element's atoms, and its marks are the means around their 10% and 90% points. Its count includes its share of the bonds, so a formally empty shell has one too.", "Energies are from the Fermi level, and states are counted down to −12 eV, or −17 for Ta 5d. A shell may have gaps between its marks, so its centre is a mean and needn't be a level. Weight in a distant band can pull a mark far out, and the centre too.", "Densities of states are of both spins, and are converged to about 5%, except beside narrow peaks and in dips. Those at the Fermi level are averaged over about 0.1 eV, so beside a steep edge they take in its tail.", "The rest of the states lies in shells that aren't named, such as most elements' outer s, or in no orbital, as between the atoms. Most metals' empty p shells aren't projected on, so their neighbours' counts and shares take in part of that weight.", "These states are calculated without spin–orbit coupling, which would split Pt 5d and Ta 5d.", "The remaining notes are on the crystal's structure and ground state.", "r²SCAN puts the magnetic metals Cr, Fe and Co too low in energy beside many of their compounds, so one that has been made can seem unstable, most of all where that element is among its competing phases.", "r²SCAN can give a metal moments that are too large, or that the real one lacks, and can choose the wrong order."], "caution": "The crystal's structure or ground state is in some doubt; see the notes after the results.", "values": {"filled_shells": {"Ta 5d": {"electrons_per_atom": 4.1, "centre_eV": -2.4, "lower_mark_eV": -5.6, "upper_mark_eV": -0.4}, "Fe 3d": {"electrons_per_atom": 6.7, "centre_eV": -2.92, "lower_mark_eV": -5.1, "upper_mark_eV": -0.9}, "Pt 5d": {"electrons_per_atom": 8.8, "centre_eV": -4.79, "lower_mark_eV": -6.1, "upper_mark_eV": -2.0}}, "states_at_the_fermi_level_per_eV_per_atom": 0.97, "mean_states_per_eV_per_atom_in_ranges_from_the_fermi_level": {"−1.5 to 0 eV": 0.94, "−0.3 to 0 eV": 0.93, "0 to 0.3 eV": 0.83, "0 to 1.5 eV": 0.89}, "shares_at_the_fermi_level_percent": {"Ta 5d": 43, "Fe 3d": 39, "Pt 5d": 8, "the rest": 10}, "states_at_the_fermi_level_per_eV_per_atom_of_its_element": {"Ta 5d": 1.26, "Fe 3d": 0.75, "Pt 5d": 0.46}}, "structure": {"cell": {"a": 4.911, "c": 8.202}, "sites": [["Ta", "4f", "1/3", "2/3", 0.0613], ["Fe", "6h", 0.8264, 0.6528, 0.25], ["Pt", "2a", 0, 0, 0]], "relaxed_in": "r²SCAN", "starting_structure": "a calculated one from the Alexandria database"}, "ground_state": {"method": "r²SCAN", "program": "our DFT code", "energy_above_hull_meV_per_atom": 57, "magnetic_order": "antiferromagnetic"}, "notes_on_the_results": {"notes": ["Within 1.5 eV of the Fermi level the density of states, per eV and atom and averaged over about 0.1 eV, is highest (1.18) at the upper end of that range. Within 1.5 eV of the Fermi level it is lowest (0.72) at +0.90 eV.", "The remaining notes are on the crystal's structure and ground state.", "In its magnetic order, a distortion strains the crystal by up to 0.5% and shifts atoms by up to 0.02 Å, which is averaged out in the structure that is given."]}, "run_times": {"this_property": ["Our DFT code, r²SCAN single point with density of states (24 atoms, 140 k-points, 896-point k-mesh for the density of states, spin-polarised): 3.4 min on 16 vCPUs (Intel Xeon)."]}}